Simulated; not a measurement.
{"formula": "Ba2InRuO6", "space_group": "P-3m1", "property": "core-level shift in X-ray photoemission", "of": {"line": "In 3d", "reference": "indium, in space group 139"}, "method": {"name": "r²SCAN without spin–orbit coupling, with a core electron taken out of one atom in a supercell of 120 atoms, and the valence electrons relaxed (ΔSCF). Our own script subtracts the reference crystal's result", "program": "VASP 6.6.1, with our DFT code and pydefect 0.10.1 for a charged supercell's images", "known_error": "Our only tests on magnets were ten lines of Fe, Co, Ni, NiO, Co₃Sn₂S₂, CuBi₂O₄ and VN (to which r²SCAN gives moments), of which divalent Cu's lay 1.5 eV below the measured one, and the others from 0.7 below to 0.4 above, while in ionic oxides without moments most lines were about 1 eV too high."}, "notes": ["The hole leaves the supercell charged. The screening part includes a correction of +0.27 eV for its periodic images, with the electrons' permittivity of 5.9 to 6.3 that our DFT code gives in PBEsol+U.", "Counted from the valence band's top, as the known error's measurements of such crystals are too, a shift tells as much of that top as of the atom's charge. Counted from the Fermi level, as most spectra are, the line would lie higher by up to that top's real distance from the conduction band. The top is r²SCAN's, whose error differs between kinds of state, so a small shift between two crystals with unlike tops may be the functional's.", "The sites of In are numbered as the structure lists them, and a value without a site is the mean over its atoms.", "A positive shift is a higher binding energy than the reference's. The initial-state part is from the level's depth in the ground state, and the screening part is positive where the hole is screened less well than in the reference. Satellites, vibrations and surfaces are left out.", "The level's depth is from the crystal's own cell, and the screening part from two runs of the supercell with the same settings, with the hole and without. There the hole's atom is a species of its own, and the others may have softer PAW files.", "The reference was calculated at its measured structure.", "The remaining notes are on the crystal's structure and ground state.", "A real form can lie above another if it is made at high pressure or temperature. DFT can also misrank two forms, as r²SCAN puts rutile above anatase, and hcp Co above bcc.", "r²SCAN can choose the wrong magnetic order, or give one to a crystal that really has none."], "caution": "The crystal's structure or ground state is in some doubt; see the notes after the results.", "values": {"binding_energy_from_the_valence_band_top_eV": 443.04, "binding_energy_shift_eV": -0.86, "initial_state_part_eV": -2.21, "screening_part_eV": 1.35, "binding_energy_from_the_valence_band_top_by_site_eV": {"In1": 443.14, "In2": 442.99}, "binding_energy_shift_by_site_eV": {"In1": -0.76, "In2": -0.91}, "initial_state_part_by_site_eV": {"In1": -2.11, "In2": -2.26}, "screening_part_by_site_eV": {"In1": 1.35, "In2": 1.35}, "counted_from": "the valence band's top", "reference_counted_from": "the Fermi level"}, "structure": {"cell": {"a": 5.862, "c": 14.509}, "sites": [["Ba", "2c", 0, 0, 0.2473], ["Ba", "2d", "1/3", "2/3", 0.0946], ["Ba", "2d", "1/3", "2/3", 0.4019], ["In", "1a", 0, 0, 0], ["In", "2d", "1/3", "2/3", 0.6514], ["Ru", "1b", 0, 0, 0.5], ["Ru", "2d", "1/3", "2/3", 0.8431], ["O", "6i", 0.1561, 0.8439, 0.5778], ["O", "6i", 0.1728, 0.8272, 0.9155], ["O", "6i", 0.513, 0.487, 0.2427]], "relaxed_in": "r²SCAN", "starting_structure": "a measured one from the Crystallography Open Database"}, "ground_state": {"method": "r²SCAN", "program": "our DFT code", "energy_above_hull_meV_per_atom": 29, "magnetic_order": "antiferromagnetic"}, "notes_on_the_results": {"notes": ["The spins were started in the crystal's antiferromagnetic order. The reference, indium, is calculated with no moments allowed, so any shift includes what the moments themselves do.", "The remaining notes are on the crystal's structure and ground state.", "The crystal lies 29 meV per atom above another structure of this formula, one from Alexandria in space group Fm-3m.", "Without a U, the gap in r²SCAN of a compound with moments on an open d shell can be several times too narrow.", "The ground state leaves out spin–orbit coupling, which is strong on Ru, and can change or remove the moments, and with them the order and any gap."]}, "run_times": {"this_property": ["Our DFT code, PBEsol+U DFPT permittivity and Born charges with their ground state (60 atoms, 24 k-points, 64-point k-mesh for the field's response in a reduced basis, spin-polarised): 51 min on 32 vCPUs (Intel Xeon).", "pydefect, image-charge correction: 2 s on 4 vCPUs (AMD EPYC).", "Its runs, timed or not, include those on its reference."]}}